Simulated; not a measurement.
{"formula": "CdZnS2", "space_group": "P-4m2", "property": "effective masses", "method": {"name": "r²SCAN without spin–orbit coupling or phonons, as the bare bands' conductivity masses, averaged over each edge's carriers at 300 K", "program": "The DFT code and BoltzTraP2 26.3.1", "known_error": "In our tests against HSE06 with spin–orbit coupling, r²SCAN's mean masses were 8% off for the electrons of 12 semiconductors and 13% off for the holes of nine, which were mostly too light."}, "notes": ["A carrier's mass is the harmonic mean over directions.", "The distance to the next band is the least at one k-point, among the states within 0.1 eV of the edge.", "Spin–orbit coupling splits a degenerate valence top, and can make the holes' density-of-states mass lighter.", "The remaining notes are on the crystal's structure and ground state.", "The gap in r²SCAN is typically 20 to 30% too narrow, by our tests."], "structure": {"cell": {"a": 3.953, "c": 5.709}, "sites": [["Cd", "1a", 0, 0, 0], ["Zn", "1c", 0.5, 0.5, 0.5], ["S", "2g", 0, 0.5, 0.276]], "relaxed_in": "r²SCAN", "starting_structure": "a calculated one from the Materials Project"}, "values": {"electron_mass_mₑ": 0.18, "electron_masses_by_direction_mₑ": {"in the ab plane": 0.18, "along c": 0.19}, "electron_density_of_states_mass_mₑ": 0.18, "effective_density_of_conduction_states_at_300_K_per_cm3": 1.9e+18, "conduction_bottom_at": "Γ", "distance_to_the_next_conduction_band_eV": 1.92, "hole_mass_mₑ": 0.74, "hole_masses_by_direction_mₑ": {"in the ab plane": 0.69, "along c": 0.86}, "hole_density_of_states_mass_mₑ": 1.5, "effective_density_of_valence_states_at_300_K_per_cm3": 4.6e+19, "valence_top_at": "Γ", "distance_to_the_next_valence_band_eV": 0.0}, "ground_state": {"method": "r²SCAN", "program": "dft", "energy_above_hull_meV_per_atom": 20, "magnetic_order": "none"}, "notes_on_the_results": {"notes": ["Two bands meet at the valence top.", "The remaining notes are on the crystal's structure and ground state.", "Another structure of this formula, one built by analogy in space group I-42d, lies 12 meV per atom below the crystal."]}, "run_times": {"this_property": ["r²SCAN single point with band energies, 6 runs (4 atoms, 96 k-points): from 7 s (bands at 167 k-points) to 23 s (bands at 320 k-points) on 4 vCPUs (AMD EPYC), summing to 96 s.", "BoltzTraP2, band interpolation and Boltzmann transport (4 atoms, 4 bands, 664 irreducible k-points): 32 s on 4 vCPUs (AMD EPYC).", "Together these used 8.5 vCPU-minutes."]}}